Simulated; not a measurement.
{"formula": "Mg3FePd12", "space_group": "P4/mmm", "property": "magnetic ground state among collinear orders", "method": {"name": "r²SCAN", "program": "dft", "known_error": "On metals of V to Ni other than oxides and halides in our tests, it told rightly whether a magnet has a net moment or is an antiferromagnet in 82 of 96, made strong magnets' net moments 14% too large on average, and gave moments to 13 of 22 that have no magnetic order. Its competing phases and elements may have used any of our builds. Put on one zero, their energies agreed within 0.13 meV per atom in nine of ten, but about one magnetic run in fifty ended in another state."}, "notes": ["The moments are spins alone, and a site's is that within a sphere whose radius is about 0.4 of its atom's shortest bond.", "A label such as Pd2 counts that element's sites, in the structure's order.", "Moments that are too large can reverse the polarisation's sign, as they do in iron.", "r²SCAN puts the magnetic metals Cr, Fe and Co too low in energy beside many of their compounds, so one that has been made can seem unstable, most of all where that element is among its competing phases.", "In our tests r²SCAN made most magnetic metals' net moments too large, a few by over half. A weak moment can be several times too large, and even a large one may not be real."], "caution": "Some of these results are doubtful; see the notes after them.", "structure": {"cell": {"a": 3.912, "c": 15.667}, "sites": [["Mg", "1a", 0, 0, 0], ["Mg", "2g", 0, 0, 0.2525], ["Fe", "1b", 0, 0, 0.5], ["Pd", "1c", 0.5, 0.5, 0], ["Pd", "1d", 0.5, 0.5, 0.5], ["Pd", "2h", 0.5, 0.5, 0.2535], ["Pd", "4i", 0, 0.5, 0.1266], ["Pd", "4i", 0, 0.5, 0.3807]], "relaxed_in": "r²SCAN", "starting_structure": "a calculated one from the Alexandria database"}, "values": {"magnetic_order": "ferromagnetic", "kind_of_order_is_decided_in_this_method": false, "net_moment_μB_per_formula_unit": 4.88, "magnetisation_T": 0.24, "site_moments_μB": {"Fe": 3.54, "Pd2": 0.29, "Pd3": 0.1, "Pd4": 0.05, "Pd5": 0.24}, "spin_polarisation_at_fermi_level_percent": -28, "list_of_orders": [{"order": "parallel spins", "energy_meV_per_magnetic_atom": 0}, {"order": "spins opposed in none of the Fe–Fe pairs at 3.91 Å and all at 15.67 Å", "energy_meV_per_magnetic_atom": 5.7}, {"order": "spins opposed in 1/4 of the Fe–Fe pairs at 3.91 Å and none at 15.67 Å", "energy_meV_per_magnetic_atom": 54}, {"order": "spins opposed in half of the Fe–Fe pairs at 3.91 Å and none at 15.67 Å", "energy_meV_per_magnetic_atom": 68}, {"order": "spins opposed in all of the Fe–Fe pairs at 3.91 Å and none at 15.67 Å", "energy_meV_per_magnetic_atom": 135}]}, "ground_state": {"method": "r²SCAN", "program": "dft", "energy_above_hull_meV_per_atom": 11}, "notes_on_the_results": {"notes": ["By their coarse meshes of k-points, the list's energies can be several meV off.", "The polarisation is averaged over about 0.1 eV, and is negative since it favours the minority spin.", "The magnetic order is undecided, since the lowest states are too close to rank with confidence. One of them has opposed spins and no net moment, and the values are for another.", "This is the lowest state found from eight collinear starts. The list's distances and energies, per Fe, are from rougher runs with fewer k-points, on the structure relaxed from parallel spins. With the full k-points, and relaxed only where that promised a gain, the best other state lies within 0.1 meV per Fe of it. The list leaves out further states, from +70 up."]}}